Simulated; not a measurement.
{"material": "amorphous Mg₀.₇B₀.₃O₁.₁₅ on monolayer WS₂", "family": "amorphous insulators on monolayer channels", "design": {"channel": "WS2", "host": "Mg", "guest": "B", "share": 0.3, "nitrogen": 0}, "what": "one cell of amorphous Mg₀.₇B₀.₃O₁.₁₅", "formula": "Mg42B18O69", "method": "Quenched from the melt with the learned potential PET-MAD, which also gave the vibrations, and relaxed with its cell in r²SCAN (our DFT code). The gap with vibrations is from one snapshot, so its difference from the gap at rest is noisy. A gap is at Γ. It passes over one filled level for every 20 anions, and up to as many empty ones that are spread over fewer than ten atoms. The optical permittivity is from r²SCAN in VASP.", "check_against_measurements": {"summary": "This method failed its check, against 20 barriers for holes by photoemission on MoS₂ and WS₂ of one or more layers. A change of insulator was 1.31 eV off (root mean square), where 0.5 was allowed and predicting no change gives 1.28. The values were 1.0 eV off, and the worst, one each of TiO₂ and ZnO, 2.5 eV. Three changes of channel on silica were 0.95 eV off, against 0.57. Six conduction edges by internal photoemission were from 0.4 eV too low to 1.4 eV too high. These figures are from before hydrogen was tethered to the anions in the melt. The channel's gap, which the barrier for electrons subtracts, is unchecked, as are the density, the permittivity and the bonds.", "properties": {}}, "caveats": ["By our own rule, a cell is partly crystallised if its cations' strongest Bragg peak is over half a perfect crystal's. Glassy ones have 0.15 to 0.4 of it, and some lie between.", "The hybrid's gaps of these glasses can miss those of real films by about 2 eV either way. Silica's is 9.9 eV against a measured 8.9 (Afanas'ev and Stesmans, 2000)."], "quench_ps": 14.4, "partly_crystallised": false, "density_g_cm3": 2.701, "optical_permittivity_zz": 2.591, "gap_ev": {"r2scan": 4.475, "hse06": 5.541, "dielectric_dependent_pbe0": 7.624, "dielectric_dependent_pbe0_with_vibrations": 7.152}, "cations": {"B": {"anions_around": 3.0, "median_bond_angstrom": 1.375}, "Mg": {"anions_around": 4.952, "median_bond_angstrom": 2.039}}, "largest_force_left_ev_angstrom": 0.046, "structure_from_learned_potential": {"lattice_angstrom": [[11.288, 0.0, 0.0], [0.0, 11.288, 0.0], [0.0, 0.0, 11.288]], "sites_fractional": [["O", 0.3822, 0.1833, 0.5822], ["Mg", 0.5553, 0.5768, 0.363], ["Mg", 0.25, 0.883, 0.6309], ["O", 0.1778, 0.7979, 0.4797], ["O", 0.4554, 0.3873, 0.8731], ["B", 0.9245, 0.3932, 0.1366], ["Mg", 0.816, 0.6273, 0.5012], ["B", 0.3091, 0.7698, 0.9891], ["O", 0.3792, 0.7995, 0.3315], ["O", 0.1728, 0.2109, 0.5976], ["Mg", 0.044, 0.9028, 0.8586], ["B", 0.1848, 0.4548, 0.3266], ["Mg", 0.2987, 0.8717, 0.1909], ["O", 0.8017, 0.5953, 0.3317], ["O", 0.5817, 0.1423, 0.7197], ["O", 0.3276, 0.7084, 0.6376], ["O", 0.97, 0.9382, 0.0706], ["Mg", 0.8829, 0.8915, 0.4847], ["Mg", 0.7432, 0.493, 0.1989], ["O", 0.7699, 0.7368, 0.8771], ["B", 0.6039, 0.673, 0.6247], ["O", 0.0798, 0.593, 0.6607], ["O", 0.2711, 0.7218, 0.0933], ["O", 0.6958, 0.6353, 0.1147], ["O", 0.9047, 0.1598, 0.6939], ["Mg", 0.6667, 0.1437, 0.5522], ["Mg", 0.8571, 0.6493, 0.0107], ["O", 0.8703, 0.7646, 0.5932], ["Mg", 0.4553, 0.2687, 0.7281], ["Mg", 0.0405, 0.7435, 0.594], ["O", 0.3143, 0.7168, 0.8817], ["O", 0.3568, 0.8841, 0.0035], ["O", 0.296, 0.4465, 0.9902], ["Mg", 0.3994, 0.5456, 0.6376], ["Mg", 0.323, 0.6993, 0.4617], ["O", 0.6792, 0.0919, 0.1902], ["Mg", 0.7478, 0.7503, 0.245], ["O", 0.1571, 0.146, 0.2622], ["O", 0.7525, 0.1449, 0.3856], ["B", 0.5467, 0.3166, 0.2677], ["Mg", 0.9958, 0.2106, 0.2507], ["O", 0.0809, 0.5068, 0.3608], ["Mg", 0.1548, 0.0236, 0.3842], ["Mg", 0.5787, 0.5283, 0.8717], ["O", 0.5844, 0.7537, 0.3367], ["O", 0.9962, 0.0036, 0.4324], ["O", 0.549, 0.0219, 0.4854], ["Mg", 0.1847, 0.3591, 0.0912], ["Mg", 0.8079, 0.014, 0.0739], ["Mg", 0.9707, 0.613, 0.2737], ["O", 0.8259, 0.3364, 0.1907], ["B", 0.8633, 0.0455, 0.6952], ["Mg", 0.7064, 0.2582, 0.0739], ["B", 0.263, 0.1463, 0.2038], ["O", 0.7012, 0.4154, 0.9785], ["B", 0.9686, 0.8181, 0.0624], ["O", 0.0003, 0.7547, 0.3851], ["O", 0.4772, 0.2629, 0.3515], ["Mg", 0.4219, 0.2598, 0.0068], ["O", 0.2825, 0.4699, 0.776], ["O", 0.5306, 0.6621, 0.9881], ["O", 0.8655, 0.3551, 0.8506], ["O", 0.7969, 0.0121, 0.5948], ["Mg", 0.1718, 0.3215, 0.7424], ["O", 0.5026, 0.5806, 0.1816], ["Mg", 0.6306, 0.074, 0.872], ["O", 0.1404, 0.8767, 0.2838], ["B", 0.7667, 0.1011, 0.2742], ["B", 0.7082, 0.8274, 0.9257], ["O", 0.2853, 0.2175, 0.1097], ["Mg", 0.3369, 0.566, 0.1213], ["B", 0.4895, 0.8113, 0.2855], ["O", 0.0933, 0.2321, 0.8746], ["O", 0.7838, 0.8831, 0.3486], ["Mg", 0.8642, 0.3426, 0.6713], ["O", 0.6209, 0.7925, 0.6123], ["O", 0.6468, 0.5934, 0.542], ["O", 0.8795, 0.0829, 0.2259], ["O", 0.1185, 0.8251, 0.7246], ["O", 0.3808, 0.9371, 0.7371], ["O", 0.7135, 0.8668, 0.0412], ["O", 0.493, 0.0941, 0.9826], ["O", 0.2976, 0.1962, 0.8424], ["O", 0.4765, 0.3944, 0.6151], ["O", 0.0208, 0.3249, 0.1194], ["Mg", 0.3974, 0.3762, 0.4606], ["Mg", 0.7859, 0.3222, 0.3851], ["O", 0.5398, 0.6311, 0.7224], ["Mg", 0.2004, 0.6665, 0.762], ["Mg", 0.9505, 0.92, 0.2639], ["Mg", 0.7723, 0.8282, 0.7193], ["O", 0.6228, 0.8877, 0.8566], ["O", 0.2347, 0.3739, 0.4049], ["O", 0.5421, 0.282, 0.1495], ["Mg", 0.4749, 0.0328, 0.6394], ["Mg", 0.9203, 0.1952, 0.8749], ["O", 0.6263, 0.405, 0.3076], ["O", 0.8905, 0.51, 0.5995], ["O", 0.9999, 0.7592, 0.9629], ["O", 0.74, 0.305, 0.5532], ["O", 0.5041, 0.8871, 0.1905], ["Mg", 0.0897, 0.3411, 0.4885], ["O", 0.6968, 0.4463, 0.7732], ["Mg", 0.3493, 0.0177, 0.8897], ["Mg", 0.4207, 0.1064, 0.4093], ["B", 0.2671, 0.145, 0.5697], ["B", 0.1824, 0.1503, 0.8723], ["O", 0.9569, 0.2742, 0.4077], ["O", 0.9177, 0.7541, 0.1576], ["Mg", 0.5101, 0.0732, 0.1583], ["O", 0.9149, 0.5128, 0.1179], ["B", 0.757, 0.4028, 0.8698], ["O", 0.2325, 0.4714, 0.216], ["B", 0.1091, 0.8065, 0.3798], ["B", 0.0043, 0.5038, 0.6387], ["Mg", 0.6409, 0.4308, 0.6124], ["B", 0.575, 0.6251, 0.0955], ["O", 0.349, 0.0644, 0.2453], ["O", 0.1695, 0.0324, 0.8893], ["O", 0.7732, 0.1392, 0.9589], ["O", 0.409, 0.5533, 0.4525], ["O", 0.8839, 0.9659, 0.7836], ["B", 0.3417, 0.4382, 0.8783], ["O", 0.2654, 0.0334, 0.5137], ["Mg", 0.9079, 0.1357, 0.4948], ["O", 0.0416, 0.3873, 0.6522], ["Mg", 0.6396, 0.88, 0.4518], ["Mg", 0.4399, 0.7761, 0.7618], ["Mg", 0.5302, 0.8515, 0.0229]]}, "structure_after_r2scan": {"lattice_angstrom": [[11.565, -0.068, 0.037], [-0.068, 11.226, 0.033], [0.037, 0.033, 10.981]], "sites_fractional": [["O", 0.3804, 0.1736, 0.588], ["Mg", 0.555, 0.5778, 0.3572], ["Mg", 0.253, 0.8789, 0.6301], ["O", 0.1753, 0.7886, 0.4777], ["O", 0.4586, 0.3894, 0.8711], ["B", 0.9219, 0.3905, 0.1338], ["Mg", 0.8152, 0.6292, 0.5021], ["B", 0.3082, 0.7652, 0.9966], ["O", 0.3829, 0.8075, 0.3382], ["O", 0.1766, 0.2107, 0.6003], ["Mg", 0.0465, 0.907, 0.8627], ["B", 0.1794, 0.4538, 0.3231], ["Mg", 0.2997, 0.8763, 0.1957], ["O", 0.8002, 0.5902, 0.3291], ["O", 0.5814, 0.1463, 0.7185], ["O", 0.3259, 0.7043, 0.6379], ["O", 0.9696, 0.9355, 0.0598], ["Mg", 0.8782, 0.894, 0.4889], ["Mg", 0.7405, 0.4905, 0.1901], ["O", 0.7709, 0.7381, 0.8823], ["B", 0.6043, 0.6745, 0.6232], ["O", 0.0761, 0.5948, 0.6683], ["O", 0.2715, 0.7198, 0.1054], ["O", 0.6885, 0.6335, 0.1124], ["O", 0.9086, 0.165, 0.6998], ["Mg", 0.6671, 0.1456, 0.5504], ["Mg", 0.8615, 0.6447, 0.0035], ["O", 0.8697, 0.7657, 0.5997], ["Mg", 0.4543, 0.2678, 0.7241], ["Mg", 0.0364, 0.7464, 0.5991], ["O", 0.3089, 0.7069, 0.8889], ["O", 0.356, 0.8805, 0.0048], ["O", 0.2957, 0.4426, 0.9843], ["Mg", 0.4012, 0.5428, 0.6336], ["Mg", 0.3195, 0.696, 0.4577], ["O", 0.683, 0.0954, 0.1894], ["Mg", 0.7442, 0.754, 0.2346], ["O", 0.155, 0.1465, 0.2623], ["O", 0.7583, 0.1446, 0.3877], ["B", 0.5446, 0.314, 0.2654], ["Mg", 0.9965, 0.2057, 0.25], ["O", 0.0783, 0.5061, 0.3575], ["Mg", 0.149, 0.0231, 0.3872], ["Mg", 0.5806, 0.5309, 0.8727], ["O", 0.5828, 0.7554, 0.3313], ["O", 0.9931, 0.0041, 0.4354], ["O", 0.5499, 0.0217, 0.4829], ["Mg", 0.1768, 0.3513, 0.076], ["Mg", 0.8114, 0.0134, 0.0683], ["Mg", 0.9652, 0.6106, 0.273], ["O", 0.8254, 0.3352, 0.1931], ["B", 0.8676, 0.0494, 0.7038], ["Mg", 0.7064, 0.2554, 0.0775], ["B", 0.26, 0.1458, 0.2036], ["O", 0.7013, 0.4169, 0.985], ["B", 0.9683, 0.8139, 0.0568], ["O", 0.9974, 0.756, 0.3836], ["O", 0.4747, 0.2587, 0.3506], ["Mg", 0.4203, 0.2558, 0.0046], ["O", 0.289, 0.4622, 0.7659], ["O", 0.5325, 0.676, 0.9804], ["O", 0.8659, 0.3642, 0.8555], ["O", 0.7965, 0.016, 0.6045], ["Mg", 0.1732, 0.3251, 0.7415], ["O", 0.4958, 0.5809, 0.1737], ["Mg", 0.6361, 0.0808, 0.8709], ["O", 0.1387, 0.8777, 0.2815], ["B", 0.7702, 0.0998, 0.2736], ["B", 0.7117, 0.8283, 0.9336], ["O", 0.2828, 0.2158, 0.1055], ["Mg", 0.3326, 0.5602, 0.1195], ["B", 0.4898, 0.8179, 0.2866], ["O", 0.1043, 0.239, 0.8858], ["O", 0.7836, 0.8814, 0.3488], ["Mg", 0.8633, 0.3469, 0.6719], ["O", 0.6247, 0.7942, 0.6117], ["O", 0.6479, 0.5942, 0.5399], ["O", 0.8799, 0.0787, 0.2231], ["O", 0.1221, 0.8282, 0.7268], ["O", 0.3844, 0.9299, 0.7395], ["O", 0.7127, 0.8662, 0.053], ["O", 0.4964, 0.0838, 0.9833], ["O", 0.3035, 0.1962, 0.848], ["O", 0.4791, 0.392, 0.6067], ["O", 0.0138, 0.3203, 0.1124], ["Mg", 0.3946, 0.3781, 0.4522], ["Mg", 0.7935, 0.3261, 0.3837], ["O", 0.5367, 0.6308, 0.7205], ["Mg", 0.1971, 0.6682, 0.7644], ["Mg", 0.95, 0.9141, 0.2632], ["Mg", 0.7707, 0.8355, 0.7236], ["O", 0.6397, 0.8978, 0.858], ["O", 0.2323, 0.3793, 0.408], ["O", 0.5402, 0.2747, 0.1452], ["Mg", 0.4821, 0.0272, 0.6442], ["Mg", 0.9288, 0.2074, 0.8831], ["O", 0.6217, 0.4036, 0.3023], ["O", 0.8954, 0.5108, 0.5958], ["O", 0.0039, 0.7515, 0.959], ["O", 0.7417, 0.307, 0.5536], ["O", 0.5041, 0.8986, 0.1929], ["Mg", 0.09, 0.3386, 0.4896], ["O", 0.6987, 0.4489, 0.7738], ["Mg", 0.3471, 0.0155, 0.8908], ["Mg", 0.4165, 0.1011, 0.4137], ["B", 0.2664, 0.1405, 0.5746], ["B", 0.1893, 0.1538, 0.8794], ["O", 0.9589, 0.2733, 0.4087], ["O", 0.9135, 0.7529, 0.1544], ["Mg", 0.5131, 0.0806, 0.1656], ["O", 0.9135, 0.5103, 0.1124], ["B", 0.7577, 0.4069, 0.8736], ["O", 0.2236, 0.4629, 0.2078], ["B", 0.1067, 0.8032, 0.3778], ["B", 0.0047, 0.5042, 0.6402], ["Mg", 0.6394, 0.4293, 0.6099], ["B", 0.5704, 0.6307, 0.09], ["O", 0.3434, 0.0646, 0.2468], ["O", 0.1723, 0.0355, 0.8935], ["O", 0.777, 0.1445, 0.9566], ["O", 0.4093, 0.5546, 0.4453], ["O", 0.8929, 0.9675, 0.79], ["B", 0.3457, 0.4351, 0.8726], ["O", 0.2597, 0.0293, 0.5163], ["Mg", 0.9064, 0.1365, 0.4992], ["O", 0.0409, 0.3872, 0.6554], ["Mg", 0.6395, 0.8805, 0.4483], ["Mg", 0.4312, 0.7651, 0.7688], ["Mg", 0.5308, 0.8737, 0.0188]]}, "run_times": ["r²SCAN and HSE06 on the channel in our DFT code, 2 runs (3 to 12 atoms): 22 to 28 s each on 16 vCPUs (AMD EPYC, Intel Xeon).", "melt, quench and vibrations of the glass with PET-MAD, 6 runs (129 atoms): 2,353 to 2,825 s each on 4 vCPUs (AMD EPYC).", "r²SCAN relaxation of the glass in our DFT code, 6 runs (129 atoms): 136 to 597 s each on 16 vCPUs (AMD EPYC, Intel Xeon).", "levels of the glass in our DFT code, once with HSE06 and twice with dielectric-dependent PBE0, 6 runs (129 atoms): 251 to 660 s each on 16 vCPUs (Intel Xeon).", "melt and quench of the film with PET-MAD, 16 runs (156 atoms): 1,926 to 3,214 s each on 4 vCPUs (AMD EPYC).", "relaxation of the sheet on the film with PET-MAD and D3, 16 runs (192 atoms): 480 to 947 s each on 4 vCPUs (AMD EPYC, Intel Xeon).", "r²SCAN+rVV10 relaxation of the stack in our DFT code, 16 runs (192 atoms): 54 to 220 s each on 16 vCPUs (AMD EPYC, Intel Xeon)."]}